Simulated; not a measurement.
{"formula": "Bi2S2ICl", "space_group": "Pmm2", "property": "effective masses", "method": {"name": "r²SCAN+rVV10 without spin–orbit coupling or phonons, as the bare bands' conductivity masses, averaged over each edge's carriers at 300 K", "program": "The DFT code and BoltzTraP2 26.3.1"}, "notes": ["The layers lie in the ab plane.", "A carrier's mass is the harmonic mean over directions.", "The distance to the next band is the least at one k-point, among the states within 0.1 eV of the edge.", "Spin–orbit coupling on its heavy atoms can change the masses markedly.", "Coordinates of k are in the reciprocal axes of the conventional cell.", "The remaining notes are on the crystal's structure and ground state.", "Without spin–orbit coupling, the gap in r²SCAN+rVV10 of a compound of Pb, Bi or Po can be far wider than the real one, as it is in PbTe and Bi₂Te₃.", "With spin–orbit coupling a gap in r²SCAN+rVV10 is usually too narrow, so it needn't be nearer the real one than the gap without."], "caution": "Some of these results are doubtful; see the notes after them.", "structure": {"cell": {"a": 4.15, "b": 5.547, "c": 8.172}, "sites": [["Bi", "1a", 0, 0, 0], ["Bi", "1d", 0.5, 0.5, 0.2837], ["S", "1b", 0, 0.5, 0.0519], ["S", "1c", 0.5, 0, 0.231], ["I", "1b", 0, 0.5, 0.5613], ["Cl", "1c", 0.5, 0, 0.774]], "relaxed_in": "r²SCAN+rVV10", "starting_structure": "a calculated one, made by putting other elements into a structure from the Materials Project or the Crystallography Open Database and relaxing it with the learned potential PET-OMat"}, "values": {"electron_mass_mₑ": 0.25, "electron_masses_by_direction_mₑ": {"along b": 0.097, "along a": 0.96, "along c": 1.8}, "electron_mass_within_layers_mₑ": 0.18, "electron_density_of_states_mass_mₑ": 0.71, "effective_density_of_conduction_states_at_300_K_per_cm3": 1.5e+19, "conduction_bottom_at": "zone-boundary point k = (0.5, 0.5, 0)", "distance_to_the_next_conduction_band_eV": 0.0, "hole_mass_mₑ": 0.71, "hole_masses_by_direction_mₑ": {"along a": 0.63, "along b": 0.67, "along c": 0.89}, "hole_mass_within_layers_mₑ": 0.65, "hole_density_of_states_mass_mₑ": 1.3, "effective_density_of_valence_states_at_300_K_per_cm3": 3.7e+19, "valence_top_at": "near k = (0.14, 0.5, 0.5)", "distance_to_the_next_valence_band_eV": 0.45}, "ground_state": {"method": "r²SCAN+rVV10", "program": "dft", "energy_above_hull_meV_per_atom": 57, "magnetic_order": "none"}, "notes_on_the_results": {"notes": ["The remaining notes are on the crystal's structure and ground state.", "The crystal's relaxation moved far from the starting structure."], "on_the_method": {"known_error": "Spin–orbit coupling takes much of this crystal's gap, so these masses can be far off, which our tests don't cover."}}, "run_times": {"this_property": ["r²SCAN+rVV10 single point with band energies, 2 runs (6 atoms, 48 k-points): 5 s (bands at 1 k-point) and 8 s (bands at 60 k-points) on 4 vCPUs (AMD EPYC).", "r²SCAN+rVV10 single point with band energies, 5 runs (6 atoms, 48 k-points): from 4 s (bands at 252 k-points) to 20 s (bands at 320 k-points) on 16 vCPUs, summing to 50 s.", "BoltzTraP2, band interpolation and Boltzmann transport (6 atoms, 4 bands, 808 irreducible k-points): 29 s on 4 vCPUs (Intel Xeon).", "Together these used 16 vCPU-minutes."]}}